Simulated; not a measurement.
{"formula": "MoSe2", "space_group": "P6_3/mmc", "property": "a dopant's or impurity's charge states, levels and formation energy", "of": {"defect": "S on Se's site"}, "series": ["Guests on Se's site in MoSe2 (P6_3/mmc)", "S on Se's site in different crystals"], "results": {"r²SCAN+rVV10": {"method": {"name": "r²SCAN+rVV10 supercell at one k-point, searched from several starting structures in PBEsol, corrected for its size, and set against HSE06's band edges, with the energies of the states that are stable or nearly so from a larger supercell of 114 atoms at four k-points", "program": "VASP 6.6.1 for the supercells and the alignment of the band edges, and our DFT code for the host's permittivities, gap in HSE06 and competing phases, with our own scripts for the search, the relaxations and the size correction", "known_error": "As it's run here, against 16 measured levels of s and p elements on a site (12 in Si or Ge), this method was 0.09 eV off on average, or 7% of the gap (34% at worst), where guessing mid-gap is 31% off. That passed our mark. It gave no value for 2 more. The tests of the method as it's run here weren't blind: the calculation, and our rules for which values count, were refined after results on those cases had been seen, though nothing was fitted to them. Formation energies were checked only for 8 interstitial 3d metals in Si, and were 0.43 eV (16%) from measured ones on average, and mostly too low.", "formation_energies": "They are VASP's, all lowered by 0.01 eV, which is our DFT code's difference from it on single points at a charge of 0, each with its own elements. That is because VASP's PAW files here are lighter."}, "values": {"host_band_gap_in_HSE06_eV": 1.39, "stable_charges": [0], "transition_levels": [], "formation_energy_with_fermi_level_at_valence_band_top_eV": {"0": 0.01}, "formation_energy_with_fermi_level_in_mid_gap_eV": 0.01, "growth_for_these_energies": {"favours_the_defect": "most", "chemical_potentials_from_elements_at_0_K_eV": {"S": -0.36, "Se": 0.0}, "in_equilibrium_with": ["solid Mo₃Se₄S₂ from our own calculations"]}}, "bader_charges": {"method": "Bader's partition of r²SCAN+rVV10's density in our DFT code, on VASP's structures and spins, in units of e. They are usually much smaller than formal charges.", "by_the_cell's_charge": {"0": {"guest": -0.73, "atom_that_it_replaces": -0.53, "nearest_neighbours": [{"element": "Mo", "count": 3, "mean_charge": 1.12, "in_the_perfect_crystal": 1.07}]}}}, "second_code": {"method": "Our DFT code repeated the stable states in r²SCAN+rVV10 as single points on VASP's structures and spins, with its own PAW files and its own energies of the elements. It then searched each for a lower electronic state, with the spin free and the atoms held. The structures, the band edges, any change in a larger supercell and any hydrogen-like estimate are taken from the first calculation, so those aren't checked.", "formation_energy_from_the_elements_in_mid_gap": {"VASP_eV": -0.34, "dft_eV": -0.34, "difference_as_percent": -1.5}, "search_by_charge": {"0": "It found no state more than 0.05 eV lower."}}}, "HSE06": {"method": {"name": "HSE06 supercell at one k-point, with the atoms relaxed from where r²SCAN+rVV10 left them after a search in PBEsol, and corrected for its size, with r²SCAN+rVV10's changes of energy in a larger supercell of 114 atoms at four k-points", "program": "Our DFT code, after the semilocal runs in VASP 6.6.1, with our own scripts for the search, the relaxations and the size correction", "known_error": "As it's run here, against 18 measured levels of s and p elements on a site (13 in Si or Ge), this method was 0.08 eV off on average, or 9% of the gap (36% at worst), and mostly too high, where guessing mid-gap is 32% off. That passed our mark. The tests of the method as it's run here weren't blind: the calculation, and our rules for which values count, were refined after results on those cases had been seen, though nothing was fitted to them."}, "values": {"host_band_gap_eV": 1.41, "stable_charges": [0], "transition_levels": []}}, "DD-RSH-CAM": {"method": {"name": "DD-RSH-CAM supercell at one k-point, with the atoms relaxed from where r²SCAN+rVV10 left them after a search in PBEsol, and corrected for its size, with r²SCAN+rVV10's changes of energy in a larger supercell of 114 atoms at four k-points", "program": "Our DFT code, after the semilocal runs in VASP 6.6.1, with our own scripts for the search, the relaxations and the size correction", "known_error": "As it's run here, against 16 measured levels of s and p elements on a site (13 in Si or Ge), this method was 0.10 eV off on average, or 10% of the gap (42% at worst), and mostly too high, where guessing mid-gap is 31% off. That passed our mark. It gave no value for 2 more. The tests of the method as it's run here weren't blind: the calculation, and our rules for which values count, were refined after results on those cases had been seen, though nothing was fitted to them."}, "values": {"host_band_gap_eV": 1.38, "stable_charges": [0], "transition_levels": []}}}, "agreement": "The functionals r²SCAN+rVV10, HSE06 and DD-RSH-CAM agree that this defect stays neutral, with no donor or acceptor level. These results aren't independent: the hybrids start from r²SCAN+rVV10's structures and spins, or from each other's, and try no other charge, and r²SCAN+rVV10 takes HSE06's band edges.", "formation_energy_from_the_elements_in_mid_gap": {"about": "The guest comes from its element at 0 K, and any atom that it replaces returns to its own, so no compound limits their chemical potentials. The Fermi level is in the middle of HSE06's gap, and each method has its own lowest charge there. The elements have r²SCAN's structures and magnetic orders in each method, but for weak moments and moves worth under 0.05 eV, and any change that r²SCAN found in a larger supercell is added in each. Unless it's noted otherwise, the r²SCAN and rev-vdW-DF2 values are VASP's, shifted by our DFT code's difference from it on single points in r²SCAN. The HSE06 value comes from the same code and supercells as its levels, with no dispersion forces. The rev-vdW-DF2 value comes from single points in VASP on r²SCAN's structures and spins, at each charge within 0.5 eV of the lowest in r²SCAN. HSE06's and rev-vdW-DF2's formation energies haven't been checked against measurements.", "r²SCAN+rVV10": {"program": "VASP, shifted towards our DFT code", "charge": 0, "energy_eV": -0.34}, "HSE06": {"program": "our DFT code", "charge": 0, "energy_eV": -0.28, "by_charge_with_fermi_level_at_valence_band_top_eV": {"0": -0.28}}, "rev-vdW-DF2": {"program": "VASP, shifted towards our DFT code", "charge": 0, "energy_eV": -0.37}, "agreement": {"on_the_sign": "they agree", "spread_eV": 0.09, "spread_as_percent_of_the_mean_size": 27}}, "explaining_quantities": {"about": "These are for the first supercell, and the charges that came out stable, except those whose energy is only an estimate. Each functional relaxes from the last one's structure, and stops once it's predicted to gain under 8 meV more (16 in r²SCAN, after its first step), so distances may be a few hundredths of an Å off its own minimum, or still the last one's. One k-point can split bonds that should be equal, by as much as 6% for a soft centre in a narrow gap, and so a splitting of that size doesn't show a real distortion. A guest's move off its site may be false too. Orbitals are Kohn–Sham ones at the supercell's one k-point, which misses the band edges, and count from that functional's own valence-band top with no correction for the cell's charge, so they aren't transition levels. The nearest atoms needn't all be bonded.", "host_band_edges_on_r²SCAN+rVV10's_structure_with_the_mean_potentials_aligned": {"r²SCAN+rVV10": {"valence_band_top_eV": 0.0, "conduction_band_bottom_eV": 0.98}, "HSE06": {"valence_band_top_eV": -0.24, "conduction_band_bottom_eV": 1.15}}, "host_static_permittivity_in_r²SCAN_principal_values": [6.8, 16.4, 16.4], "r²SCAN+rVV10": {"moments_and_shares": "within VASP's atomic spheres", "nearest_atoms_of_the_replaced_atom_Å": {"Mo": [2.52, 2.53, 2.53]}, "by_charge": {"0": {"no_atom_moved_in_this_functional": true, "nearest_atoms_Å": {"Mo": [2.4, 2.4, 2.41]}, "guest_off_its_site_Å": 0.16, "largest_move_of_a_host_atom_Å": 0.03, "the_cell's_moment_μB": 0, "highest_filled_orbital": {"eV": -0.24, "percent_on_the_guest": 1}, "lowest_empty_orbital": {"eV": 1.25, "percent_on_the_guest": 0}}}}, "HSE06": {"moments_and_shares": "Hirshfeld's and Voronoi's, in our DFT code", "nearest_atoms_of_the_replaced_atom_Å": {"Mo": [2.51, 2.51, 2.52]}, "by_charge": {"0": {"no_atom_moved_in_this_functional": true, "nearest_atoms_Å": {"Mo": [2.39, 2.39, 2.39]}, "guest_off_its_site_Å": 0.16, "largest_move_of_a_host_atom_Å": 0.03, "the_cell's_moment_μB": 0, "highest_filled_orbital": {"eV": -0.26, "percent_on_the_guest": 2}, "lowest_empty_orbital": {"eV": 1.7, "percent_on_the_guest": 1}}}}, "DD-RSH-CAM": {"moments_and_shares": "Hirshfeld's and Voronoi's, in our DFT code", "nearest_atoms_of_the_replaced_atom_Å": {"Mo": [2.51, 2.52, 2.52]}, "by_charge": {"0": {"no_atom_moved_in_this_functional": true, "nearest_atoms_Å": {"Mo": [2.39, 2.39, 2.39]}, "guest_off_its_site_Å": 0.16, "largest_move_of_a_host_atom_Å": 0.03, "the_cell's_moment_μB": 0, "highest_filled_orbital": {"eV": -0.25, "percent_on_the_guest": 2}, "lowest_empty_orbital": {"eV": 1.68, "percent_on_the_guest": 1}}}}}, "structure": {"host": {"relaxed_in": "r²SCAN+rVV10", "relaxed_by": "our DFT code", "cell": {"a": 3.305, "c": 13.093}, "sites": [["Mo", "2c", "1/3", "2/3", 0.25], ["Se", "4f", "1/3", "2/3", 0.6234]], "starting_structure": "a calculated one from the Materials Project"}, "defect_in_r²SCAN+rVV10": {"supercell_vectors_Å": [[9.916, 0.0, 0.0], [4.958, 8.588, 0.0], [0.0, 0.0, 13.093]], "the_16_nearest_atoms_from_the_guest_by_charge_Å": {"0": [["Mo", -1.63, -0.94, 1.49], ["Mo", 1.64, -0.93, 1.49], ["Mo", 0.01, 1.89, 1.49], ["Se", 0.0, 0.0, 3.19], ["Se", 1.65, -2.85, -0.17], ["Se", -1.65, -2.85, -0.17], ["Se", -1.64, 2.85, -0.17], ["Se", -3.29, 0.0, -0.17], ["Se", 3.29, 0.0, -0.17], ["Se", 1.65, 2.85, -0.17], ["Se", -1.65, -0.95, -3.39], ["Se", 1.66, -0.95, -3.39], ["Se", 0.01, 1.91, -3.39], ["Mo", 0.01, -3.81, 1.48], ["Mo", -3.3, 1.91, 1.48], ["Mo", 3.31, 1.92, 1.48]]}}}, "notes": {"on all the methods": ["Charges from +2 to −2 were calculated, in a supercell of 54 atoms whose images lie 9.9 Å apart. There, at one mean-value k-point, away from Γ, VASP relaxed 19 defect structures with PBEsol, and then, with r²SCAN+rVV10, the best at each charge that the defect held. A relaxation stops, often at its first step in the second functional, once it is predicted to gain under 4 meV more in the first or 8 meV in the second (16 after its first step), and that gain is counted. One that runs out of steps may have up to 50 meV left. The size correction (after Kumagai and Oba) uses a static permittivity of 6.8 to 16.4 by axis. That correction takes the crystal as uniform, and served for the search's comparisons of sites, structures and spins in PBEsol and r²SCAN+rVV10, and for relaxation energies. For the formation energies and levels it was then replaced, in each functional and supercell, by a like correction for a Gaussian charge in a stack of dielectric slabs, one for each layer, with 0.6 Å of vacuum between them and the same overall permittivities. That includes a dipole across the nearest gap between layers, whose size was matched to the far atoms' potentials. None of the tests against measurements used the slabs. Of the structures in PBEsol, 4 began from random distortions, at a charge of 0. Where PBEsol left other forms near the best there, the lowest few were relaxed in r²SCAN+rVV10 too. That stage found no clearly lower state that is counted.", "Each layer's mean position in its plane was held, since in a supercell one defect can make whole layers slide, as it couldn't in a large crystal.", "An electron that might trap itself beside it wasn't sought.", "Only the nearest neighbours are listed, so longer bonds may be left out.", "Every value leaves out spin–orbit coupling, which in r²SCAN+rVV10 hardly changes the host's gap.", "The host was relaxed with its symmetry kept. On a coarser k-mesh that both codes took, VASP's gap with the supercell's PAW files differs from our DFT code's in HSE06 by −0.001 eV (−0.1%), and in DD-RSH-CAM by +0.014 eV (+1.0%).", "DD-RSH-CAM's share of exact exchange comes from the electronic permittivity in r²SCAN, and wasn't made self-consistent. Fitted to the screening in the random-phase approximation on r²SCAN's bands, its inverse range is 1.35 Å⁻¹.", "The search can still miss a lower structure. In 91 settled defects of a random sample, twelve further random starting structures at each charge that they held lowered the least energy at some Fermi level by over 0.1 eV in 11, in r²SCAN's first supercell. The median of those falls was 0.4 eV (17% of the gap), and the largest 1.9 eV. Counting unstable charges too, 27 of 424 states fell by over 0.1 eV. This record's values include no such further random structures.", "To scale any error here, 0.1 eV is 7.2% of this crystal's gap in HSE06. The tests and other runs of ours that the methods' notes cite mostly used earlier builds of the programs."], "on r²SCAN+rVV10": ["Aligned by the mean electrostatic potential, HSE06's valence-band top lies 0.24 eV below r²SCAN+rVV10's, and its conduction-band bottom 0.18 eV above r²SCAN+rVV10's, whose gap is 0.98 eV with the supercell's settings. Unless it is said below, a deep level stays put while those edges move, so its depth changes by that edge's shift.", "With r²SCAN+rVV10, VASP also relaxed the states that are stable or nearly so in a larger supercell, of 114 atoms whose images lie 14.4 Å apart, and corrected them likewise. That changed their energies by 0.00 eV at 0. In that cell they and the perfect crystal were last relaxed with four k-points in place of one, which by itself changed their energies by up to 0.01 eV. The results include those changes, while the structures are the first cell's. Any other charge takes the change of the nearest one that was repeated. Counting from the valence-band top, the first cell alone gave no level in the gap.", "The defect is neutral at every Fermi level, with no level in the gap.", "At a charge of 0, it has 3 Mo at 2.40 Å, where Se had 3 Mo at 2.53 Å.", "The chemical potentials rest on energies at 0 K in r²SCAN+rVV10, by our DFT code, of the elements, the host and any competing phases, each relaxed within its symmetry and searched for lower magnetic states in small cells. Those phases were picked from lists of known and predicted crystals by earlier calculations and learned potentials' estimates, so one may have been missed. Unmeasured cells that seem to be only the host with a little of the guest weren't counted.", "The formation energy depends only on the difference between the two chemical potentials, and other pairs may give the same.", "The potentials depend on a compound of which our lists have no measured structure. If it isn't really so stable, the defect would usually cost less."], "on HSE06": ["Our DFT code then relaxed the perfect cell and one of the defect's structures in HSE06, on the same lattice but without dispersion forces. The perfect cell's atoms moved by up to 0.02 Å, which gained 0.16 eV, and the defect's structures were given the same moves beforehand. The valence-band top and the gap of 1.41 eV are HSE06's by our DFT code for the crystal's own cell, whose atoms were relaxed likewise, but on a k-mesh and with its symmetry kept. That widened the gap by 0.02 eV.", "At each structure's end our DFT code searched for a lower electronic state, with the net spin free. The atoms were held in that search, so it can miss a state that is lower only once they have moved. For the states that count it found none more than 0.03 eV lower.", "With r²SCAN+rVV10, VASP also relaxed the states that are stable or nearly so in a larger supercell, of 114 atoms whose images lie 14.4 Å apart, and corrected them likewise. That changed their energies by 0.00 eV at 0. In that cell they and the perfect crystal were last relaxed with four k-points in place of one, which by itself changed their energies by up to 0.01 eV. HSE06 wasn't run in that cell, and its energies at those charges are given the same changes. Any other charge takes the change of the nearest one that was repeated.", "The defect is neutral at every Fermi level, with no level found in the gap. No positive state was found to be stable in the gap. No negative state was found to be stable in the gap.", "Counting from the valence-band top, the study from r²SCAN+rVV10's energies, in HSE06's gap of 1.39 eV on r²SCAN's structure, has no level in the gap.", "At a charge of 0, it has 3 Mo at 2.39 Å, where Se had 3 Mo at 2.51 Å.", "The defect's own relaxation in HSE06 gained 0.00 eV at 0."], "on DD-RSH-CAM": ["Our DFT code then relaxed the perfect cell and one of the defect's structures in DD-RSH-CAM, on the same lattice but without dispersion forces. The perfect cell's atoms moved by up to 0.02 Å, which gained 0.14 eV, and the defect's structures were given the same moves beforehand. The valence-band top and the gap of 1.38 eV are DD-RSH-CAM's by our DFT code for the crystal's own cell, whose atoms were relaxed likewise, but on a k-mesh and with its symmetry kept. That widened the gap by 0.02 eV. DD-RSH-CAM's share of exact exchange falls from 100% at short range to 8% at long range, which is the inverse of the crystal's electronic permittivity, and is half way between at 0.4 Å. Where a band edge is made of d levels whose shell isn't full, DD-RSH-CAM's gap can be far too wide: by 1 to 3 eV in the monoxides from MnO to NiO (Liu et al., 2020, J. Phys.: Condens. Matter 32, 015502). In our tests it is 0.7 eV too wide in TiO₂, whose shell is empty, and in LiCoO₂, whose cobalt has no moment, it is 6.5 eV where HSE06 gives 4.2.", "At each structure's end our DFT code searched for a lower electronic state, with the net spin free. The atoms were held in that search, so it can miss a state that is lower only once they have moved. For the states that count it found none more than 0.03 eV lower.", "With r²SCAN+rVV10, VASP also relaxed the states that are stable or nearly so in a larger supercell, of 114 atoms whose images lie 14.4 Å apart, and corrected them likewise. That changed their energies by 0.00 eV at 0. In that cell they and the perfect crystal were last relaxed with four k-points in place of one, which by itself changed their energies by up to 0.01 eV. DD-RSH-CAM wasn't run in that cell, and its energies at those charges are given the same changes. Any other charge takes the change of the nearest one that was repeated.", "The defect is neutral at every Fermi level, with no level found in the gap. No positive state was found to be stable in the gap. No negative state was found to be stable in the gap.", "Counting from the valence-band top, the study from r²SCAN+rVV10's energies, in HSE06's gap of 1.4 eV, has no level in the gap.", "At a charge of 0, it has 3 Mo at 2.39 Å, where Se had 3 Mo at 2.51 Å.", "The defect's own relaxation in DD-RSH-CAM gained 0.00 eV at 0."]}, "run_times": ["HSE06 single point, with a search for lower states, in our DFT code (54 atoms): 351 s on 8 vCPUs (AMD EPYC).", "HSE06 relaxation, with a search for lower states, in our DFT code, 2 runs (54 atoms): 194 to 381 s each on 8 vCPUs (AMD EPYC).", "HSE06 band edges of the host in our DFT code (6 atoms): 7 s on 16 vCPUs (AMD EPYC).", "HSE06 relaxation of the host's own cell in our DFT code (6 atoms): 10 s on 8 vCPUs (AMD EPYC).", "HSE06 band edges of the host in our DFT code (6 atoms): 25 s on 8 vCPUs (Intel Xeon).", "DD-RSH-CAM single point, with a search for lower states, in our DFT code (54 atoms): 367 s on 8 vCPUs (AMD EPYC).", "DD-RSH-CAM relaxation, with a search for lower states, in our DFT code, 2 runs (54 atoms): 278 to 874 s each on 8 vCPUs (AMD EPYC, Intel Xeon).", "DD-RSH-CAM band edges of the host in our DFT code (6 atoms): 7 s on 16 vCPUs (AMD EPYC).", "DD-RSH-CAM relaxation of the host's own cell in our DFT code (6 atoms): 13 s on 8 vCPUs (AMD EPYC).", "DD-RSH-CAM band edges of the host in our DFT code (6 atoms): 30 s on 8 vCPUs (Intel Xeon).", "HSE06 single point of a reference in our DFT code, 2 runs (3 to 32 atoms): 17 to 44 s each on 8 vCPUs (AMD EPYC).", "r²SCAN+rVV10 single point, with a search for lower states, in our DFT code, 2 runs (54 atoms): 124 to 191 s each on 8 vCPUs (AMD EPYC, Intel Xeon).", "r²SCAN+rVV10 single point of a reference in our DFT code, 2 runs (3 to 32 atoms): 3 to 9 s each on 8 vCPUs (AMD EPYC, Intel Xeon)."]}